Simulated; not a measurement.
{"formula": "CsSmGeSe4", "space_group": "P2_12_12_1", "property": "the band gap in LAK, TASK, mTASK or HLE17, semilocal stand-ins for a hybrid", "method": {"name": "a meta-GGA made for gaps, starting from the crystal as relaxed in r²SCAN+rVV10", "program": "VASP 6.6.1", "settings": {"functional": "TASK"}, "run_in": "TASK", "in_general": "Each meta-GGA is self-consistent on the ground state's structure and magnetic order, without spin–orbit coupling. Against measured gaps, our mean signed errors for s–p semiconductors and for insulators over 4.5 eV were: TASK +0.1 and −0.5 eV, mTASK +0.4 and +0.5, LAK −0.2 and −2.4, HLE17 −0.3 and −1.7, and r²SCAN −0.6 and −2.5. All were low for oxides with empty d shells, and TASK averaged −0.7 in oxides and fluorides. VASP gives the levels, and our own scripts find the band edges. Any check in GPAW calls Libxc through a wrapper of our own for LAK and HLE17, and makes some of its PAW files afresh.", "caveats": ["Our PAW files hold the 4f electrons of Sm in the core, as those of a trivalent ion, so its 4f moments and levels are left out unless a method treats that shell by name."]}, "values": {"band_gap_in_TASK_in_eV": 2.69, "excess_of_the_least_direct_gap_over_the_band_gap_in_TASK_in_eV": 0.02}, "structure": {"cell": {"a": 6.713, "b": 7.075, "c": 18.255}, "sites": [["Cs", "4a", -0.0012, 0.0085, 0.0304], ["Sm", "4a", 0.2066, 0.5165, 0.7265], ["Ge", "4a", 0.2113, 0.0186, 0.336], ["Se", "4a", 0.0541, 0.7385, 0.8568], ["Se", "4a", 0.0636, 0.5154, 0.0867], ["Se", "4a", 0.0953, 0.2574, 0.8498], ["Se", "4a", 0.1037, 0.0812, 0.2161]], "relaxed_in": "r²SCAN+rVV10", "starting_structure": "a measured one from the Crystallography Open Database"}, "notes_on_the_results": {"notes": ["Band gap in TASK, by VASP, on the structure that r²SCAN+rVV10 gave: 2.69 eV, indirect, from Γ to the zone-boundary point k = (0.5, 0, 0). The least direct gap is 2.71 eV, at Γ. Here k is in the reciprocal axes of the conventional cell.", "Band gap in r²SCAN+rVV10 itself, by our DFT code in the ground state: 2.05 eV, indirect, from Γ to the zone-boundary point k = (0.5, 0, 0)."]}, "run_times": {"this_calculation": ["VASP, TASK ground state and band-edge search (28 atoms, 12 k-points): 21 min on 16 vCPUs (Intel Xeon)."]}}